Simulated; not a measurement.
{"formula": "LaThN2", "space_group": "R-3m", "property": "plasma frequency and Fermi velocity", "method": {"name": "r²SCAN", "program": "The DFT code and BoltzTraP2 26.3.1", "known_error": "In our tests on 28 metals, its plasma frequencies missed the measured ones by 13% in the median and were mostly too high, most of all in the magnets Fe and FeSn, at 1.7 and 2.6 times the measured."}, "notes": ["BoltzTraP2 interpolated the bands from 290 irreducible k-points. The sums over the Fermi surface are at 300 K, without spin–orbit coupling. The plasma frequency is Drude's, unscreened. All electrons are taken to have one mean free path λ, which isn't calculated. Correlations that make electrons heavier are left out."], "caution": "The crystal's structure or ground state is in some doubt; see the notes after the results.", "values": {"plasma_frequency_eV": 4.7, "rms_fermi_velocity_1e5_m_per_s": 6.7, "resistivity_times_mean_free_path_1e-16_ohm_m2": 15.7, "lowest_plasma_frequency_eV": 4.69, "highest_plasma_frequency_eV": 4.7, "resistivity_times_mean_free_path_along_best_axis_1e-16_ohm_m2": 15.5, "resistivity_times_mean_free_path_along_worst_axis_1e-16_ohm_m2": 15.7}, "structure": {"cell": {"a": 3.696, "c": 18.175}, "sites": [["La", "3a", 0, 0, 0], ["Th", "3b", 0, 0, 0.5], ["N", "6c", 0, 0, 0.2417]], "relaxed_in": "r²SCAN", "starting_structure": "a calculated one from the Materials Project"}, "ground_state": {"method": "r²SCAN", "program": "dft", "energy_above_hull_meV_per_atom": 0, "magnetic_order": "none"}, "notes_on_the_results": {"notes": ["The plasma frequency is 4.70 eV in the ab plane and 4.69 along c, with a root mean square of 4.70. On their own k-mesh, these sums have 0.34 states per eV and atom at the Fermi level.", "The resistivity times λ is 15.7 × 10⁻¹⁶ Ω m² in the ab plane and 15.5 along c, with a harmonic mean of 15.7.", "The remaining notes are on the crystal's structure and ground state.", "Learned potentials relaxed some other structures of this formula and put them higher, and DFT didn't calculate them, so one may still be lower."]}, "run_times": {"this_property": ["r²SCAN single point with band energies, 3 runs (4 atoms, 784 k-points): from 10 s (bands at 132 k-points) to 17 s (bands at 320 k-points) on 4 vCPUs (Intel Xeon), summing to 39 s.", "BoltzTraP2, band interpolation and Boltzmann transport, 2 runs (4 atoms, 2 bands): 7 s (290 irreducible k-points) and 8 s (132 irreducible k-points) on 4 vCPUs (Intel Xeon).", "Together these used 3.6 vCPU-minutes."]}}